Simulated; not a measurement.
{"formula": "NaCeTeS", "space_group": "R3m", "property": "refractive index and optical absorption", "method": {"name": "r²SCAN+rVV10 by independent particles, moved to HSE06's gap, without excitons, local fields, phonons or spin–orbit coupling", "program": "dft", "known_error": "We have no test on magnets, and in our tests on 54 other crystals with direct gaps over 1.2 eV, it missed the refractive index measured below the gap by 3% on average."}, "notes": ["Spin–orbit coupling, which is left out, splits a partly filled f shell, and may change the gap and this spectrum markedly.", "The onsets share the error of HSE06's gap. We have no test on such magnets, and in our tests on 44 magnetic insulators of 3d metals HSE06 missed the measured gap by 0.7 eV on average.", "The remaining notes are on the crystal's structure and ground state.", "r²SCAN leaves the 4f electron of trivalent Ce at the Fermi level, which can make an insulator a metal. A partly filled 4f shell has several states in r²SCAN, and a calculation can end in one that is up to 0.1 eV per atom above the lowest.", "r²SCAN+rVV10 can choose the wrong magnetic order, or give one to a crystal that really has none."], "caution": "Some of these results are doubtful; see the notes after them.", "structure": {"cell": {"a": 4.353, "c": 20.991}, "sites": [["Na", "3a", 0, 0, 0], ["Ce", "3a", 0, 0, 0.4835], ["Te", "3a", 0, 0, 0.2427], ["S", "3a", 0, 0, 0.75]], "relaxed_in": "r²SCAN+rVV10", "starting_structure": "a calculated one from the Open Quantum Materials Database"}, "values": {"refractive_index_at_long_wavelengths": 2.32, "electronic_permittivity": 5.37, "refractive_index_at_589_nm": 2.46, "refractive_index_at_589_nm_by_polarisation": {"across c": 2.51, "along c": 2.36}, "birefringence_at_long_wavelengths": 0.115, "birefringence_at_589_nm": 0.157, "abbe_number": null, "onset_of_direct_absorption_at_1_per_μm_eV": 2.36, "onset_above_band_gap_eV": 0.11, "onset_of_direct_absorption_at_10_per_μm_eV": 3.82, "direct_absorption_at_589_nm_per_μm": 0, "efficiency_of_an_ideal_solar_cell_0.5_μm_thick_by_direct_absorption_percent": 10.6}, "ground_state": {"method": "r²SCAN+rVV10", "program": "dft", "energy_above_hull_meV_per_atom": 29, "magnetic_order": "antiferromagnetic", "kind_of_order_is_decided_in_this_method": false}, "notes_on_the_results": {"notes": ["Every transition is moved up by 1.40 eV, which makes the least direct gap 2.35 eV, as in HSE06. The band gap in HSE06 is 2.25 eV, and without phonons nothing is absorbed between the two.", "The transition across r²SCAN+rVV10's least direct gap is forbidden or nearly so: its Kane energy 2|p|²/m is under 0.01 eV. No transition at that point up to 3.0 eV higher has a mean Kane energy of 1 eV.", "Some polarisation reaches 1 per μm at 2.35 eV, and at 2.46 eV all of them do, a spread of 0.11 eV. By axis, it is first reached at 2.35 eV across c and 2.44 eV along c.", "Up to 9 eV, the mean ε₂, smoothed by 0.1 eV, has peaks of 0.30 at 2.5 eV, 7.7 at 4.4 eV and 9.4 at 7.7 eV.", "The mean index rises by 0.0670 from 656 to 486 nm, for an Abbe number of 21.8, which doesn't count, since the crystal absorbs at or near those wavelengths.", "Sunlight (AM1.5G) offers 9.7 mA/cm² above the band gap of 2.25 eV, of which a film 500 nm thick on a mirror, with no reflection at its front, absorbs 6.0 by direct transitions. With only the radiative loss of a perfect absorber with that gap, a film's efficiency would be 10.6%. That is as uncertain as the absorption near the edge.", "The shift exceeds the gap that it corrects, so the strength of the absorption near the edge is uncertain. Where that absorption is strong, the index is uncertain too, even at long wavelengths. In a magnet one shift for all transitions is crude, and those within an ion's own shell, which colour many such crystals, are missing. If p, d or f levels of Te form a band edge, spin–orbit coupling mixes them, which can brighten a weak or forbidden transition, though not one that parity forbids, and can shrink the spread between polarisations. r²SCAN+rVV10 misplaces the f levels of Ce, so the transitions from or to them are unreliable.", "The order of its spins splits polarisations that the given structure makes alike, so the spread of the onsets is unsure, and the birefringence may owe something to that order.", "The remaining notes are on the crystal's structure and ground state.", "The magnetic order is undecided, since the lowest states are too close to rank with confidence.", "The gap depends on the order: in r²SCAN+rVV10 and on the same k-points, another state, with a net moment of 1.0 μB per formula unit, has a gap that is 0.09 eV narrower.", "Beside the open 4f shell of trivalent Ce, the gap in r²SCAN+rVV10 usually opens at the 4f levels, and one of this size was typically a third of HSE06's in our tests."]}, "run_times": {"this_property": ["HSE06 single point with band energies (8 atoms, 36 k-points, bands at 5 k-points, spin-polarised): 7.5 min on 16 vCPUs (AMD EPYC).", "r²SCAN+rVV10 single point with independent-particle optics, 2 runs (8 atoms, 196 k-points, spin-polarised): 83 s (1 k-point for the optics, 38 empty bands) and 9.8 min (66 empty bands, k·p interpolation between the k-points) on 16 vCPUs (Intel Xeon).", "Together these used 5.0 vCPU-hours."]}}